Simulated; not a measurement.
{"title": "On amorphous HfO₂ with 6.7 F per nm², one Hf atom takes 2 Me₂amd in exchange for the surface's halide", "sort": "ligand exchange", "process": "A model of a step in thermal atomic layer etching. Materials and reagents are varied systematically, so this pair needn't be a known or workable etch.", "surface": "amorphous HfO₂ with 6.7 F per nm². The reacting atom is one of the top Hf atoms, chosen for its bonds to F. As prepared it has 5 F and 1 O as neighbours, of which 1 F is terminal. But the starting surface here is a rebuilt form that a search found, 0.21 eV below the prepared one in r²SCAN+rVV10, in which the Hf atom has 5 F and 1 O as neighbours. An O and an F beside that atom have traded sites.", "notation": "Each energy is that of its equation's right side less the left, so it's negative where energy is released. What isn't in square brackets is a gas. Me₂amd is N,N'-dimethylacetamidinate.", "series": [{"series": "On fluorides and fluorinated surfaces, a metal atom takes 2 Me₂amd in exchange for the surface's halide", "what_changes": "the surface", "here": "amorphous HfO₂ with 6.7 F per nm²"}, {"series": "On surfaces of HfO₂ that end in a halide, a metal atom takes 2 Me₂amd in exchange for the surface's halide", "what_changes": "the face or the site", "here": "amorphous HfO₂ with 6.7 F per nm²"}, {"series": "On amorphous HfO₂ with 6.7 F per nm², one Hf atom takes 2 of an anionic ligand in exchange for the surface's halide", "what_changes": "the ligand", "here": "Me₂amd"}, {"series": "On amorphous HfO₂ with 6.7 F per nm², one Hf atom takes one Me₂amd after another", "what_changes": "their number", "here": 2}], "method": {"slab": "The slab was cut from a glass that the learned potential PET-MAD-S 1.6 quenched from the melt, and that r²SCAN+rVV10 relaxed to zero stress. Its lower part is held, and carries three split water molecules. That potential placed the water, and annealed the slab, and r²SCAN+rVV10 then chose among several forms. The top's F atoms took the places of the hydroxyls from four split water molecules. For this record DFT relaxed all but the 49 held atoms of the slab's 97 (Hf₂₈H₆O₅₅F₈), in a periodic cell of 11.05 by 10.82 Å at 92° (1.19 nm²) that is 32.5 Å high.", "dft": "Plane-wave PAW DFT in our DFT code, with a cutoff of 570 eV (around which the plane waves fade out), the Γ point alone, Gaussian smearing of 0.02 eV and a dipole correction. Each gas is one molecule in a box, at the same cutoff. Structures were converged on r²SCAN+rVV10's own forces, to 0.03 eV/Å unless a doubt says otherwise, by our optimiser, in which a learned potential only chooses the next point. Each energy is then a single point with a search for lower electronic states, magnetic ones included. The values in HSE06-D3(BJ), rev-vdW-DF2, RPBE and ωB97M-V are such single points on r²SCAN+rVV10's structures, and not those methods' own minima or saddles. RPBE has no dispersion term, so can put a state that dispersion binds, as it does a large adsorbed molecule, far too high.", "search": "Each changed surface was searched with the potential PET-MAD-S 1.6, learned from r²SCAN without spin, with D3(BJ) added, in 144 to 528 relaxations from random starts, short hot dynamics, ligands placed anew and hops of anions. Only forms in which every ligand is whole and bonded to the reacting atom, and no other metal atom has moved by over 1.6 Å, were counted. Those counts include a deeper search, from new starts and with more moves of anions, for the surface with 2 Me₂amd on its Hf atom and 2 F fewer and the surface without its Hf atom and 4 F. The vacancy was also searched without the limit on moves, which gained 0.1 eV at most. More starts were then made from these states' forms and their relatives' (with other ligands, or more or fewer, on this slab or a like one), and most were first relaxed and ranked with a second learned potential. Such a start led DFT to the given form of [the starting surface], [the surface with 1 Me₂amd on its Hf atom and 1 F fewer] and [the surface with 2 Me₂amd on its Hf atom and 2 F fewer]. This record's counts and times leave out that ranking, and the starts that weren't kept. Molecules' shapes and spins were searched with the learned potential OrbMol-v2. DFT relaxed the lowest one or few of each, and its own lowest is given. A lower form may exist."}, "known_errors": ["This sort missed our check against the temperatures at which chlorosilanes and TiCl₄ begin to etch fluoride powders, which tests only an order. Over 17 cases, the energy of an atom's whole removal from one flat face in r²SCAN+rVV10 put 28 of 38 like pairs (74%) in the measured order, where the mark was 75% and chance gives 50%. Those cases rest on seven slabs, and no other ligand or sort of surface was tested.", "A search with twice the effort and another seed led DFT to a form of one of the changed surfaces over 0.1 eV lower in 11 of 46 repeated cases (by up to 1.33 eV). Those repeats were made without any deeper search. On halides, slabs with 1.5 to 2.1 times the atoms changed 12 cases' energies by 0.076 eV on average (2.1% of their mean size), and by at most 0.22. VASP, on the same structures and where it found the same total moments, changed 26 cases' energies by 0.035 eV on average (1.3% of their mean size), and by at most 0.18. A finer k-mesh changed 24 cases' energies by 0.007 eV on average (0.2% of their mean size), and by at most 0.08.", "With two or more ligands on the atom, one search alone can miss a far lower form. ", "Molecules and crystals passed our check of the changes between like cases, against measured or tabulated enthalpies, which include the vibrations that these energies lack. r²SCAN+rVV10's mean errors, with their shares of the enthalpies' mean size, were 0.17 eV (5%) for 19 sublimations of halides, 0.10 eV (9%) for 13 gaseous dimers and adducts, 0.31 eV (33%) for 9 gas reactions that each exchange two to four F for Cl (half of it from InF₃ alone) and 0.33 eV (35%) for 4 reactions that form gaseous acetylacetonates. In the first two groups its values mostly lie above the enthalpies. On r²SCAN+rVV10's structures the four shares were 4, 8, 50 and 52% in HSE06-D3(BJ); 11, 10, 39 and 46% in rev-vdW-DF2; 43, 42, 41 and 53% in RPBE; 4, 5, 35 and 24% in ωB97M-V.", "Energies are electronic ones, extrapolated to no smearing, with no zero-point, thermal or entropy terms and no spin–orbit coupling. They hold for this slab and coverage, and the slab's size wasn't varied for this case.", "These are differences between minima. No barrier was calculated, nor any decomposition of the ligands, and each gas is the one written molecule, though some would condense or form larger ones."], "doubts": ["This is one patch of 1.2 nm² of one glass, whose sites differ from each other and from other patches'.", "Some of these results are doubtful; see the notes after them."], "values": [{"quantity": "energy to take up the last ligand from its acid", "definition": "[the surface with 1 Me₂amd on its Hf atom and 1 F fewer] + H(Me₂amd) → [the surface with 2 Me₂amd on its Hf atom and 2 F fewer] + HF", "eV": {"r²SCAN+rVV10": 0.35, "HSE06-D3(BJ)": 0.22, "rev-vdW-DF2": 0.39, "RPBE": 1.54, "ωB97M-V": 0.25}, "agreement": "The 4 methods with dispersion agree on the sign, and span 0.17 eV, or 49% of r²SCAN+rVV10's value. RPBE, without dispersion, has the same sign as r²SCAN+rVV10."}, {"quantity": "energy for the atom to leave with its ligands", "definition": "[the surface with 2 Me₂amd on its Hf atom and 2 F fewer] → [the surface without its Hf atom and 4 F] + HfF₂(Me₂amd)₂", "eV": {"r²SCAN+rVV10": 4.91, "HSE06-D3(BJ)": 4.76, "rev-vdW-DF2": 3.94, "ωB97M-V": 5.13}}, {"quantity": "energy for the atom to leave as its plain halide", "definition": "[the starting surface] → [the surface without its Hf atom and 4 F] + HfF₄", "eV": {"r²SCAN+rVV10": 4.53, "HSE06-D3(BJ)": 4.27, "rev-vdW-DF2": 3.63, "RPBE": 1.97, "ωB97M-V": 4.66}, "agreement": "The 4 methods with dispersion agree on the sign, and span 1.03 eV, or 23% of r²SCAN+rVV10's value. RPBE, without dispersion, has the same sign as r²SCAN+rVV10."}, {"quantity": "energy of the whole removal from this site", "definition": "[the starting surface] + 2 H(Me₂amd) → [the surface without its Hf atom and 4 F] + HfF₂(Me₂amd)₂ + 2 HF", "eV": {"r²SCAN+rVV10": 5.17, "HSE06-D3(BJ)": 4.79, "rev-vdW-DF2": 4.34, "RPBE": 3.19, "ωB97M-V": 5.19}, "agreement": "The 4 methods with dispersion agree on the sign, and span 0.85 eV, or 16% of r²SCAN+rVV10's value. RPBE, without dispersion, has the same sign as r²SCAN+rVV10."}], "notes": ["Around the vacancy, 1 of the surface's own O has changed site. That state's energy includes this, on which the methods can differ much."], "states": {"about": "All of these are r²SCAN+rVV10's, unless a key names another method. An atom's number is its place in the cell, and a bonded neighbour is any atom within about 1.3 times the sum of the covalent radii. A slab's gap and edges are those of the whole thin slab at its k-points, surface states and underside included, so they aren't the material's own. Where a molecule has no bound empty level, its LUMO is a state of its box. The dipole is the whole cell's, and is positive where its positive end is on top. Numbers differ from state to state. Positions are those of the reacting atom, its ligands and their bonded neighbours, or of the atoms around a vacancy, with the vacuum along +z.", "each": [{"state": "the starting surface", "formula": "Hf₂₈H₆O₅₅F₈", "other_starts_relaxed_by_dft_lie_higher_by_eV": [0.21], "bonded_neighbours_Å": {"Hf55": "F97 1.88, F72 2.07, F94 2.12, F96 2.16, F95 2.20, O81 1.94"}, "bonds_that_tie_it_to_the_surface_Å": {"Hf55": [1.94, 2.07, 2.12, 2.16, 2.2]}, "bader_charges_e": {"Hf55": 2.83}, "gap_eV": {"r²SCAN+rVV10": 4.42, "HSE06-D3(BJ)": 5.53}, "band_edges_from_the_vacuum_eV": {"r²SCAN+rVV10": {"highest_filled": -7.47, "lowest_empty": -3.05}, "HSE06-D3(BJ)": {"highest_filled": -8.19, "lowest_empty": -2.66}}, "dipole_e_Å": -0.63, "positions_Å": "Hf55 4.42 5.08 17.03; F72 5.22 3.18 17.17; O81 6.02 6.02 16.47; F94 3.00 6.65 17.15; F95 2.74 3.65 16.98; F96 3.51 5.46 15.11; F97 4.49 5.29 18.90"}, {"state": "the surface with 1 Me₂amd on its Hf atom and 1 F fewer", "formula": "Hf₂₈C₄H₁₅N₂O₅₅F₇", "other_starts_relaxed_by_dft_lie_higher_by_eV": [0.37, 0.39, 0.45, 0.45], "bonded_neighbours_Å": {"Hf55": "F96 1.91, F94 2.14, F95 2.15, F93 2.15, O80 1.94, N97 2.25"}, "bonds_that_tie_it_to_the_surface_Å": {"Hf55": [1.94, 2.14, 2.15, 2.15]}, "ligands'_bonds_to_metal_atoms_Å": ["Me₂amd: N97–Hf55 2.25, N97–Hf73 2.48, N101–Hf73 2.24"], "rise_from_its_starting_place_Å": -0.02, "bader_charges_e": {"Hf55": 2.79, "N97": -1.32, "N101": -1.34, "sum over the ligands": -0.53}, "gap_eV": {"r²SCAN+rVV10": 4.33, "HSE06-D3(BJ)": 5.46}, "dipole_e_Å": 0.17}, {"state": "the surface with 2 Me₂amd on its Hf atom and 2 F fewer", "formula": "Hf₂₈C₈H₂₄N₄O₅₅F₆", "other_starts_relaxed_by_dft_lie_higher_by_eV": [0.27, 0.28, 0.29, 0.5, 0.5], "bonded_neighbours_Å": {"Hf55": "F95 1.95, F93 2.11, F94 2.18, O80 1.98, N111 2.26, N96 2.38, N115 2.47, C113 2.76"}, "bonds_that_tie_it_to_the_surface_Å": {"Hf55": [1.98, 2.11, 2.18]}, "ligands'_bonds_to_metal_atoms_Å": ["Me₂amd: N96–Hf55 2.38, N96–Hf73 2.47, N100–Hf73 2.23", "Me₂amd: N111–Hf55 2.26, N115–Hf55 2.47, N115–Hf83 2.27"], "rise_from_its_starting_place_Å": 0.16, "bader_charges_e": {"Hf55": 2.73, "N96": -1.3, "N100": -1.34, "N111": -1.34, "N115": -1.32, "sum over the ligands": -1.09}, "gap_eV": {"r²SCAN+rVV10": 4.31, "HSE06-D3(BJ)": 5.37}, "band_edges_from_the_vacuum_eV": {"r²SCAN+rVV10": {"highest_filled": -5.67, "lowest_empty": -1.35}, "HSE06-D3(BJ)": {"highest_filled": -6.29, "lowest_empty": -0.92}}, "dipole_e_Å": 0.58, "positions_Å": "Hf55 4.38 5.32 17.19; Hf73 4.78 1.53 15.98; O80 6.13 5.98 16.52; Hf83 1.82 6.95 15.42; F93 3.57 5.71 15.28; F94 2.80 3.83 16.97; F95 4.36 5.22 19.13; N96 5.60 3.30 17.51; C97 7.03 3.59 17.75; C98 5.01 2.57 18.51; C99 5.44 2.64 19.94; N100 4.06 1.78 18.08; C101 3.15 1.14 19.01; H102 7.50 3.80 16.80; H103 7.17 4.46 18.40; H104 7.53 2.72 18.19; H105 5.95 1.71 20.21; H106 4.56 2.74 20.57; H107 6.10 3.48 20.12; H108 3.68 0.56 19.77; H109 2.55 1.90 19.53; H110 2.49 0.49 18.45; N111 4.21 7.52 17.64; C112 5.22 8.45 18.09; C113 3.01 7.51 18.14; C114 2.49 8.39 19.22; N115 2.25 6.51 17.60; C116 1.15 6.01 18.43; H117 6.05 8.45 17.38; H118 5.61 8.14 19.07; H119 4.84 9.47 18.15; H120 3.19 9.19 19.45; H121 1.54 8.81 18.92; H122 2.33 7.79 20.12; H123 1.49 5.77 19.43; H124 0.76 5.11 17.96; H125 0.33 6.74 18.50"}, {"state": "H(Me₂amd)", "formula": "C₄H₁₀N₂", "other_starts_relaxed_by_dft_lie_higher_by_eV": [0.05], "bonded_neighbours_Å": {"H1": "N2 1.00"}, "bader_charges_e": {"H1": 0.39, "N6": -1.24}}, {"state": "HF", "formula": "HF", "bonded_neighbours_Å": {"H1": "F2 0.92"}, "bader_charges_e": {"H1": 0.72, "F2": -0.72}}, {"state": "the surface without its Hf atom and 4 F", "formula": "Hf₂₇H₆O₅₅F₄", "other_starts_relaxed_by_dft_lie_higher_by_eV": [0.21, 0.35, 0.42], "bonded_neighbours_Å": {"F92": "Hf82 1.91", "Hf82": "F92 1.91, O81 1.96, O67 1.99, O76 2.11, O54 2.18", "Hf77": "O23 2.00, O51 2.01, O73 2.07, O76 2.15, O53 2.24, O64 2.26", "Hf72": "O23 1.98, O57 1.99, O51 2.07, O65 2.08, F80 2.23, F75 2.34", "Hf70": "F69 1.89, O55 2.01, O78 2.05, O60 2.07, O66 2.11", "Hf24": "O44 2.00, O64 2.01, O25 2.02, O51 2.08, O10 2.11, O79 2.23", "O79": "Hf48 1.99, Hf38 2.20, Hf24 2.23", "Hf38": "O34 1.99, O29 2.05, O10 2.09, O55 2.13, O79 2.20, O83 2.29, O44 2.34"}, "gap_eV": {"r²SCAN+rVV10": 4.35, "HSE06-D3(BJ)": 5.45}, "dipole_e_Å": -0.44, "positions_Å": "Hf24 4.00 3.95 12.77; Hf38 6.21 5.76 11.69; Hf70 7.59 6.55 15.21; Hf72 4.60 1.57 15.97; Hf77 2.01 3.12 15.26; O79 4.14 6.14 12.36; Hf82 1.89 7.03 15.51; F92 3.17 6.84 16.91"}, {"state": "HfF₂(Me₂amd)₂", "formula": "HfC₈H₁₈N₄F₂", "bonded_neighbours_Å": {"Hf1": "F2 1.92, F3 1.93, N8 2.19, N19 2.19, N4 2.25, N23 2.25, C6 2.67, C21 2.67"}, "bader_charges_e": {"Hf1": 2.71, "F2": -0.73, "F3": -0.73, "N4": -1.35, "N8": -1.34, "N19": -1.34, "N23": -1.35}, "homo_lumo_gap_eV": {"r²SCAN+rVV10": 3.84, "HSE06-D3(BJ)": 4.8}, "positions_Å": "Hf1 10.60 8.85 10.32; F2 11.18 9.82 11.89; F3 11.46 7.17 10.69; N4 10.42 10.70 9.06; C5 9.69 11.93 8.90; C6 11.40 10.33 8.25; C7 11.88 11.10 7.06; N8 11.94 9.16 8.62; C9 13.00 8.53 7.87; H10 8.94 11.99 9.69; H11 9.16 11.98 7.94; H12 10.32 12.82 8.98; H13 11.70 10.51 6.15; H14 12.95 11.26 7.12; H15 11.37 12.06 6.96; H16 12.71 8.33 6.83; H17 13.91 9.13 7.85; H18 13.24 7.58 8.34; N19 8.53 8.91 11.05; C20 7.72 9.43 12.11; C21 8.02 8.24 10.01; C22 6.56 7.94 9.89; N23 8.95 7.90 9.13; C24 8.67 7.14 7.94; H25 8.36 9.94 12.83; H26 7.18 8.64 12.65; H27 6.97 10.16 11.76; H28 5.99 8.87 9.88; H29 6.33 7.37 9.00; H30 6.23 7.37 10.77; H31 7.97 7.65 7.27; H32 8.26 6.15 8.17; H33 9.60 6.99 7.40"}, {"state": "HfF₄", "formula": "HfF₄", "bonded_neighbours_Å": {"Hf1": "F5 1.89, F2 1.89, F4 1.89, F3 1.89"}, "bader_charges_e": {"Hf1": 2.78, "F5": -0.69}}]}, "notes_on_the_results": {"doubts": ["In the surface with 2 Me₂amd on its Hf atom and 2 F fewer the ligands come within 2.2 Å of their periodic images, so its energy is that of a crowded layer."]}, "run_times": ["r²SCAN+rVV10 relaxation in our DFT code, with the learned potential PET-MAD choosing the steps, 23 runs (92 to 125 atoms): 44 to 189 s each on 16 vCPUs (AMD EPYC, AMD EPYC 9755, Intel Xeon).", "r²SCAN+rVV10 single point in our DFT code, with a search for lower electronic states, 23 runs (92 to 125 atoms): 86 to 521 s each on 16 vCPUs (AMD EPYC, AMD EPYC 9755, Intel Xeon).", "search for low forms with the learned potential PET-MAD and D3(BJ), 6 runs (92 to 125 atoms): 970 to 3,118 s each on 16 vCPUs (AMD EPYC, Intel Xeon).", "search for low forms with the learned potential PET-MAD and D3(BJ), 2 runs (92 to 97 atoms): 1,340 to 1,864 s each on 32 vCPUs (AMD EPYC, Intel Xeon).", "rev-vdW-DF2 single point in our DFT code, with a search for lower electronic states, 5 runs (92 to 125 atoms): 72 to 161 s each on 16 vCPUs (AMD EPYC, AMD EPYC 9755, Intel Xeon 6975P-C).", "RPBE single point in our DFT code, with a search for lower electronic states, 5 runs (92 to 125 atoms): 41 to 114 s each on 16 vCPUs (AMD EPYC, AMD EPYC 9755, Intel Xeon 6975P-C).", "HSE06-D3(BJ) single point in our DFT code, with a search for lower electronic states, 3 runs (97 to 125 atoms): 20 to 23 s each on one H100.", "ωB97M-V single point in our DFT code, with a search for lower electronic states, 3 runs (97 to 125 atoms): 51 to 58 s each on one H100.", "search for a molecule's low forms with the learned potential OrbMol-v2, 4 runs (2 to 33 atoms): 16 to 343 s each on 8 vCPUs (AMD EPYC, Intel Xeon).", "r²SCAN+rVV10 relaxation of a molecule in our DFT code, with the learned potential OrbMol-v2 choosing the steps, 5 runs (2 to 33 atoms): 12 to 128 s each on 16 vCPUs (AMD EPYC).", "r²SCAN+rVV10 single point of a molecule in our DFT code, with a search for lower electronic states, 4 runs (2 to 16 atoms): 32 to 57 s each on 8 vCPUs (AMD EPYC).", "rev-vdW-DF2 single point of a molecule in our DFT code, with a search for lower electronic states, 3 runs (2 to 16 atoms): 18 to 47 s each on 8 vCPUs (AMD EPYC).", "RPBE single point of a molecule in our DFT code, with a search for lower electronic states, 3 runs (2 to 16 atoms): 9 to 29 s each on 8 vCPUs (AMD EPYC).", "HSE06-D3(BJ) single point of a molecule in our DFT code, with a search for lower electronic states (16 atoms): 27 s on 16 vCPUs (AMD EPYC).", "ωB97M-V single point of a molecule in our DFT code, with a search for lower electronic states (16 atoms): 129 s on 16 vCPUs (AMD EPYC).", "HSE06-D3(BJ) single point of a molecule in our DFT code, with a search for lower electronic states (2 atoms): 19 s on 8 vCPUs (AMD EPYC).", "ωB97M-V single point of a molecule in our DFT code, with a search for lower electronic states (2 atoms): 66 s on 8 vCPUs (AMD EPYC).", "HSE06-D3(BJ) single point in our DFT code, with a search for lower electronic states (92 atoms): 20 s on one H200.", "ωB97M-V single point in our DFT code, with a search for lower electronic states (92 atoms): 46 s on one H200.", "r²SCAN+rVV10 single point of a molecule in our DFT code, with a search for lower electronic states (33 atoms): 122 s on 16 vCPUs (AMD EPYC).", "rev-vdW-DF2 single point of a molecule in our DFT code, with a search for lower electronic states (33 atoms): 57 s on 16 vCPUs (AMD EPYC).", "RPBE single point of a molecule in our DFT code, with a search for lower electronic states (33 atoms): 50 s on 16 vCPUs (AMD EPYC).", "HSE06-D3(BJ) single point of a molecule in our DFT code, with a search for lower electronic states, 2 runs (5 to 33 atoms): 11 to 15 s each on one H200.", "ωB97M-V single point of a molecule in our DFT code, with a search for lower electronic states (33 atoms): 50 s on one H200.", "ωB97M-V single point of a molecule in our DFT code, with a search for lower electronic states (5 atoms): 17 s on one H100.", "HSE06-D3(BJ) single point in our DFT code, with a search for lower electronic states (92 atoms): 822 s on 16 vCPUs (AMD EPYC 9755).", "ωB97M-V single point in our DFT code, with a search for lower electronic states (92 atoms): 2,588 s on 16 vCPUs (AMD EPYC)."]}